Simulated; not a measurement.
{"formula": "SrGa2Si2O8", "space_group": "P2_1/c", "property": "point defect", "of": {"defect": "F on O's site", "site": ["O", "4e", 0.2747, 0.6441, 0.0067]}, "method": {"name": "r²SCAN supercell at one k-point, searched from several starting structures in PBEsol, corrected for its size, and set against HSE06's band edges", "program": "VASP 6.6.1, with our DFT code for the band edges and the permittivity, and pydefect 0.10.1 for the correction"}, "notes": ["The remaining notes are on the crystal's structure and ground state.", "The gap in r²SCAN is typically 20 to 30% too narrow, by our tests."], "caution": "Some of these results are doubtful; see the notes after them.", "structure": {"cell": {"a": 8.406, "b": 9.512, "c": 9.01, "beta": 90.72}, "sites": [["Sr", "4e", 0.2484, 0.0865, 0.1113], ["Ga", "4e", 0.0731, 0.6902, 0.0534], ["Ga", "4e", 0.4305, 0.0747, 0.7282], ["Si", "4e", 0.0595, 0.0817, 0.7435], ["Si", "4e", 0.4463, 0.7008, 0.062], ["O", "4e", 0.0115, 0.0689, 0.3098], ["O", "4e", 0.0593, 0.6285, 0.6232], ["O", "4e", 0.0635, 0.1932, 0.6074], ["O", "4e", 0.2365, 0.0741, 0.8197], ["O", "4e", 0.2747, 0.6441, 0.0067], ["O", "4e", 0.4261, 0.1965, 0.5727], ["O", "4e", 0.4382, 0.6363, 0.6193], ["O", "4e", 0.4842, 0.0985, 0.3058]], "relaxed_in": "r²SCAN", "starting_structure": "a calculated one from the Materials Project"}, "values": {"host_band_gap_eV": 5.97, "stable_charges": [1, -1], "transition_levels": [{"charges": "+1/-1", "above_valence_band_eV": 4.42, "below_conduction_band_eV": 1.55}], "formation_energy_with_fermi_level_at_valence_band_top_eV": {"+1": -2.25, "0": 2.57, "-1": 6.59}, "formation_energy_with_fermi_level_in_mid_gap_eV": 0.74, "growth_for_these_energies": {"favours_the_defect": "most", "chemical_potentials_from_elements_at_0_K_eV": {"F": -4.23, "O": -3.36}, "in_equilibrium_with": ["solid SiO₂ from the Materials Project", "solid SrF₂ from the Materials Project", "solid GaO from our own calculations"]}, "capture_of_a_carrier": {"charge_before": -1, "captures": "hole", "zero_phonon_line_eV": 4.02, "relaxation_energy_eV": 2.81, "mean_phonon_energy_meV": 35, "huang_rhys_factor": 81.0, "classical_barrier_to_nonradiative_capture_eV": 0.13, "emission_peak_if_radiative_eV": 1.21, "emission_width_at_300_K_eV": 0.96}}, "ground_state": {"method": "r²SCAN", "program": "our DFT code", "energy_above_hull_meV_per_atom": 0, "magnetic_order": "none"}, "notes_on_the_results": {"notes": ["Charges from +1 to −1 were calculated, in a supercell of 104 atoms whose images lie 12.2 Å apart. There, at one mean-value k-point, away from Γ, VASP relaxed 14 defect structures with PBEsol, and then, with r²SCAN, the best at each charge that the defect held. A relaxation stops, often at its first step in the second functional, once it is predicted to gain under 4 meV more in the first or 8 meV in the second, and that gain is counted. One that runs out of steps may have up to 50 meV left. The size correction (after Kumagai and Oba) uses a static permittivity of 6.5 to 7.1 by axis. Of three sites it is on the one that is lowest at a charge of +1, by 0.01 and 0.05 eV in PBEsol. Its other charges were started only there, and on another site its levels may differ. Of the eight sites that O has, only three were calculated.", "Aligned by the mean electrostatic potential, HSE06's valence-band top lies 0.85 eV below r²SCAN's, and its conduction-band bottom 0.36 eV above r²SCAN's, whose gap is 4.76 eV with the supercell's settings. Unless it is said below, a deep level stays put while those edges move, so its depth changes by that edge's shift.", "The level (+1/−1) takes more than one electron at once (negative U), and there the charge 0 lies 0.40 eV higher.", "At a charge of +1, it has 1 Si at 1.70 Å and 1 Ga at 1.98 Å, where O had 1 Si at 1.61 Å and 1 Ga at 1.80 Å. At a charge of −1, it has 1 Ga at 2.02 Å and 1 Sr at 2.40 Å, where O had 1 Si at 1.61 Å and 1 Ga at 1.80 Å (of which 1 Ga is now 2.82 Å away and 1 Si is now 2.80 Å away), and lies 1.9 Å off the site.", "At a charge of −1 the defect can capture a hole from the valence-band top, which frees 4.02 eV. The atoms then move, by 11.6 amu^½ Å in mass-weighted distance, and give 2.81 eV to phonons, so the emission peaks at 1.21 eV. Of that relaxation, 0.37 eV is the correction for the cell's size, mostly for the ions' polarisation beyond it. The motion and its forces are only those within the cell. By the forces that set off that motion, the phonons' mean energy is 35 meV, and so the Huang–Rhys factor is 81. That makes the band 0.74 eV wide at half its height in the cold, and 0.96 eV at 300 K. The two states' parabolas cross 0.13 eV up, which is the classical barrier to capture without light. Any error in HSE06's gap passes into these energies. This capture is at the level (0/−1), 4.02 eV above the valence-band top and 1.95 eV below the conduction-band bottom. That isn't among the levels above, since the state at a charge of 0 misses being stable by 0.40 eV where it comes nearest. In that state, with one unpaired electron and 55% of the atoms' spin on one Ga, it has 1 Si at 1.63 Å, where O had 1 Si at 1.61 Å and 1 Ga at 1.80 Å (of which 1 Ga is now 2.45 Å away), and lies 0.8 Å off the site. Stiff modes rule the phonons' mean energy, so the Huang–Rhys factor is a lower bound. The hole is taken from its band's edge, though by this method it first traps itself in this crystal, by 0.92 eV, which would lower the zero-phonon line by as much. In our tests in GaN, this method's emission peaks were 0.15 to 0.9 eV too low.", "F₂ and O₂ are taken as no richer than at 1000 K and 1 bar, and all else is at 0 K. With the Fermi level less than 2.25 eV above the valence-band top its energy is below zero, so it would form until it had pushed the Fermi level back.", "Only the nearest neighbours are listed, so longer bonds may be left out. HSE06 often makes so wide a gap too narrow, by a few tenths of an eV or, in the widest, by over 2 eV, so levels may lie further from one edge or both than is given, and one just inside the true gap may be missed. The edges' error also passes into the formation energies of charged states, and of those with a shallow or localised carrier.", "The remaining notes are on the crystal's structure and ground state.", "Learned potentials relaxed some other structures of this formula and put them higher, and DFT didn't calculate them, so one may still be lower."], "on_the_method": {"known_error": "Twenty donors' levels were 0.15 eV from measured ones on average, but the seven deeper than 0.1 eV were 0.4 off and the worst 1.4; formation energies were 0.5 eV off for Schottky and Frenkel pairs, nearly all in halides, and a like calculation of neutral oxygen vacancies was 0.8 eV off."}}, "run_times": {"this_property": ["Our DFT code, r²SCAN single point (52 atoms, 16 k-points): 17 s on 16 vCPUs (Intel Xeon).", "Our DFT code, HSE06 single point (52 atoms, 8 k-points): 2.5 min on 32 vCPUs (Intel Xeon).", "Our DFT code, r²SCAN single point with band energies (52 atoms, 36 k-points, bands at 4 k-points): 33 s on 16 vCPUs (Intel Xeon).", "Our DFT code, r²SCAN DFPT Γ-point phonons, permittivity and Born charges with their ground state (52 atoms, 16 k-points, further k-points of its own for the field's response): 5.0 min on 16 vCPUs (Intel Xeon).", "pydefect, finite-size charge corrections, 14 runs: 2 to 3 s each on 4 vCPUs (AMD EPYC), summing to 36 s.", "Its runs, timed or not, include those on the perfect crystal, and any on an element, but not those behind its hull of competing phases."]}}